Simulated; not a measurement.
{"formula": "NaYTe4O10", "space_group": "P4_2/nbc", "property": "relaxed structure and formation energy", "method": {"name": "r²SCAN", "program": "our DFT code", "known_error": "On oxides and halides in our tests, it missed measured formation enthalpies by 0.07 eV per atom and volumes by 1% on average. Its competing phases and elements may have used any of our builds. Put on one zero, their energies agreed within 0.13 meV per atom in nine of ten, but about one magnetic run in fifty ended in another state."}, "notes": ["A learned potential took the relaxation's first steps, and DFT finished it. No distortion of lower symmetry was looked for, except any that an order of spins or orbitals brings, so the crystal may be unstable against one.", "The values with spin–orbit coupling rest on a further run, with no atom moved. All the others leave it out. In our tests on six compounds, our DFT code and VASP differed by 0.01 eV per atom on average in the coupling's effect on the formation energy.", "The hull is built from a list of measured and predicted phases of these elements, in the same method. Most of those were relaxed by a learned potential and then loosely by DFT, which in a few left the potential's cell as it was.", "In our tests the cohesive energies of 22 transition metals missed by 0.4 eV per atom on average, and a compound carries its elements' errors in proportion.", "A label such as O1 counts that element's sites, in the structure's order.", "The formation energy is relative to bcc Na, hcp Y (ferromagnetic in r²SCAN, unlike the real metal; the moments lower that metal by about 40 meV per Y atom), trigonal Te and O₂ molecules.", "Our list of phases has no other structure of this formula, so none was compared.", "The gap in r²SCAN is typically 20 to 30% too narrow, by our tests."], "values": {"formation_energy_eV_per_atom": -1.69, "energy_above_hull_meV_per_atom": 0, "cohesive_energy_eV_per_atom": 4.36, "band_gap_eV": 3.74, "gap_is_direct": true, "least_direct_gap_eV": 3.74, "density_g_per_cm3": 4.79, "volume_Å3_per_atom": 16.95, "magnetic_order": "none", "formation_energy_with_spin_orbit_eV_per_atom": -1.676, "band_gap_with_spin_orbit_eV": 3.7, "least_direct_gap_with_spin_orbit_eV": 3.7, "dimensions_of_bonding": 3, "is_polar": false, "nearest_neighbours_Å": {"Te–O": 1.86, "Na–O": 2.27, "Y–O": 2.34}, "neighbours": {"Na": "6 O (4 at 2.27 and 2 at 2.58 Å)", "Y": "8 O (4 at 2.34 and 4 at 2.38 Å)", "Te": "4 O (3 at 1.86 to 1.98 and 1 at 2.47 Å) [TeO₃ trigonal pyramid]", "O1": "2 Te at 1.98 Å (136° apart) and 1 Na at 2.58 Å", "O2": "2 Te at 1.88 and 2.47 Å and 1 Y at 2.38 Å", "O3": "1 Te at 1.86 Å, 1 Na at 2.27 Å and 1 Y at 2.34 Å"}, "shortest_distances_of_other_pairs_Å": {"Na–Y": 3.36}, "lowest_mixture_of_other_formulas": [{"formula": "Y2Te4O11", "space_group": "C2/c", "share_of_atoms": 0.531, "formation_energy_eV_per_atom": -1.995, "structure_is_from": "the Materials Project"}, {"formula": "Na2Te4O9", "space_group": "P-1", "share_of_atoms": 0.469, "formation_energy_eV_per_atom": -1.305, "structure_is_from": "the Materials Project"}], "energy_above_that_mixture_meV_per_atom": -19}, "measured": ["Measured at 298 K: a = 8.934 Å and c = 13.485 Å (Kim et al., Inorganic Chemistry, 2014; COD 4341953). The relaxed volume is 0.8% larger. In the measured cell, the relaxed fractional coordinates put every atom within 0.03 Å of its measured place.", "Measured: volume 16.82 Å³/atom (298 K, diffraction)."], "structure": {"origin_choice": 2, "cell": {"a": 8.987, "c": 13.429}, "sites": [["Na", "4c", 0.25, 0.25, 0.25], ["Y", "4a", 0.25, 0.25, 0], ["Te", "16k", 0.0343, 0.5574, 0.1208], ["O", "8j", 0.5473, 0.5473, 0.25], ["O", "16k", 0.0299, 0.1245, 0.9477], ["O", "16k", 0.0936, 0.1695, 0.3716]], "relaxed_in": "r²SCAN", "before_relaxation": {"source": "a measured one from the Crystallography Open Database", "space_group": "P4_2/nbc", "origin_choice": 2, "cell": {"a": 8.934, "c": 13.485}, "sites": [["Na", "4c", 0.25, 0.25, 0.25], ["Y", "4a", 0.25, 0.25, 0], ["Te", "16k", 0.0348, 0.5557, 0.1218], ["O", "8j", 0.5466, 0.5466, 0.25], ["O", "16k", 0.03, 0.1254, 0.9464], ["O", "16k", 0.0924, 0.1694, 0.3716]]}}, "notes_on_the_results": {"notes": ["Through its 6 O, Na shares edges with 2 Y, and corners with 8 Te. Through its 8 O, Y shares edges with 2 Na and 4 Te, and corners with 4 Te. Through its 4 O, Te shares edges with 1 Y and 1 Te, and corners with 2 Na, 1 Y and 1 Te (Te–O–Te 136°).", "The relaxed crystal is itself among the listed phases, one from the Materials Project, and the Materials Project or the COD lists a sample in its space group.", "No moments survive from a start with parallel spins.", "The band gap is direct, at Γ. The valence bands are as high at a point near k = (0, 0, 0.22), to within 0.01 eV. Here k is in the reciprocal axes of the conventional cell."]}, "run_times": {"relaxation_and_ground_state": ["The learned potential PET-MAD, first guess at the structure, which DFT may not use (64 atoms): 19 s on 4 vCPUs (AMD EPYC).", "Our DFT code, r²SCAN single point, 2 runs (64 atoms): 17 s (36 k-points) and 24 s (8 k-points, spin-polarised) on 16 vCPUs (AMD EPYC).", "Our DFT code, r²SCAN single point (64 atoms, 8 k-points): 25 s on 4 vCPUs (AMD EPYC).", "Our DFT code, r²SCAN relaxation (64 atoms, 8 k-points, 6 steps): 27 s on 16 vCPUs (AMD EPYC).", "Our DFT code, r²SCAN single point with band energies, 2 runs (64 atoms, 8 k-points): 26 s (bands at 14 k-points) and 57 s (bands at 46 k-points) on 16 vCPUs.", "Our DFT code, r²SCAN+SOC single point with band energies (64 atoms, 8 k-points, bands at 12 k-points): 91 s on 16 vCPUs (Intel Xeon).", "Together these used 67 vCPU-minutes."]}}